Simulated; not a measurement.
{"formula": "Rh3As2", "space_group": "P-4m2", "property": "electric field gradients and quadrupole couplings", "method": {"name": "r²SCAN", "program": "dft", "known_error": "In our tests on 74 crystals, 83 quadrupole couplings of various elements lay typically 10% from the measured ones, and within 25% four times in five, though small ones can be far off."}, "notes": ["The gradients are for atoms at rest. Vzz is the tensor's principal value of largest size. A coupling is the size of eQVzz/h, for the isotope's tabulated quadrupole moment Q (Stone, IAEA, INDC(NDS)-0833, 2021). A site's number counts its element's sites in the structure's order."], "caution": "Some of these results are doubtful; see the notes after them.", "values": {"sites": {"Rh1": {"Vzz_1e21_V_per_m2": -0.49, "asymmetry": 0.0}, "Rh2": {"Vzz_1e21_V_per_m2": -2.74, "asymmetry": 0.57}, "As": {"Vzz_1e21_V_per_m2": 9.02, "asymmetry": 0.11, "Vzz_axis": "at right angles to c", "isotope": "75As", "quadrupole_coupling_size_MHz": 67.8, "highest_NQR_line_MHz": 34.0}}}, "structure": {"cell": {"a": 3.469, "c": 6.42}, "sites": [["Rh", "1a", 0, 0, 0], ["Rh", "2g", 0, 0.5, 0.3668], ["As", "2g", 0, 0.5, 0.744]], "relaxed_in": "r²SCAN", "starting_structure": "a calculated one from the Alexandria database"}, "ground_state": {"method": "r²SCAN", "program": "dft", "energy_above_hull_meV_per_atom": 53, "magnetic_order": "none"}, "notes_on_the_results": {"notes": ["Among the atoms of As, Vzz lies along 2 different directions.", "By Löwdin's projections, As's p orbital along the axis of Vzz holds 1.09 electrons, and the two across it 1.17 each on average. These counts move charge from anions to cations, so they compare only between sites with like neighbours, and to about 0.03 electron. In our tests an imbalance of under 0.2 electron followed the gradient poorly.", "At Rh1 and Rh2, a coarser mesh of k-points may change the gradient by up to a quarter, or by 0.04 × 10²¹ V/m² where it is small."]}, "run_times": {"this_property": ["r²SCAN single point with electric field gradients, 2 runs (5 atoms): 24 s (2,268 k-points) and 45 s (5,202 k-points) on 4 vCPUs (AMD EPYC).", "r²SCAN single point (5 atoms, 1,152 k-points): 20 s on 4 vCPUs (AMD EPYC).", "Together these used 5.9 vCPU-minutes."]}}